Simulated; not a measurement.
{"formula": "Ba2YSbO6", "space_group": "Fm-3m", "property": "point defect", "of": {"defect": "N on O's site"}, "method": {"name": "r²SCAN supercell at one k-point, searched from several starting structures in PBEsol, relaxed in VASP, given its energies by single points in our DFT code, corrected for its size, and set against HSE06's band edges", "program": "VASP 6.6.1 for the supercells' structures, with our DFT code for their energies, our DFT code for the band edges and the permittivity, and pydefect 0.10.1 for the correction", "known_error": "Twenty-four acceptors' levels were 0.26 eV from measured ones on average, and mostly too deep; formation energies were 0.5 eV off for Schottky and Frenkel pairs, nearly all in halides, and a like calculation of neutral oxygen vacancies was 0.8 eV off. All those tests but the oxygen vacancies' had VASP's energies for the supercells, and not our DFT code's. The cells weren't relaxed again in our DFT code, which would usually change the energies only slightly. A capture's relaxation and emission peak are more sensitive to that."}, "notes": ["Charges from +1 to −1 were calculated, in a supercell of 60 atoms whose images lie 10.3 Å apart. There, at one mean-value k-point, away from Γ, VASP relaxed seven defect structures with PBEsol, and then, with r²SCAN, the best at each charge that the defect held. A relaxation stops, often at its first step in the second functional, once it is predicted to gain under 4 meV more in the first or 8 meV in the second, and that gain is counted. One that runs out of steps may have up to 50 meV left. The size correction (after Kumagai and Oba) uses a static permittivity of 22.", "Each charge's spin was chosen in PBEsol, at a k-point that splits degenerate levels, so a higher one may be the true one. Only the nearest neighbours are listed, so longer bonds may be left out. HSE06 often makes so wide a gap too narrow, by a few tenths of an eV or, in the widest, by over 2 eV, so levels may lie further from one edge or both than is given, and one just inside the true gap may be missed. The edges' error also passes into the formation energies of charged states, and of those with a shallow or localised carrier.", "The remaining notes are on the crystal's structure and ground state.", "The gap in r²SCAN is typically 20 to 30% too narrow, by our tests."], "values": {"host_band_gap_eV": 5.72, "stable_charges": [1, 0, -1], "transition_levels": [{"charges": "+1/0", "above_valence_band_eV": 1.35, "below_conduction_band_eV": 4.37}, {"charges": "0/-1", "above_valence_band_eV": 2.23, "below_conduction_band_eV": 3.49}], "formation_energy_with_fermi_level_at_valence_band_top_eV": {"+1": 1.64, "0": 2.99, "-1": 5.23}, "formation_energy_with_fermi_level_in_mid_gap_eV": 2.36, "growth_for_these_energies": {"favours_the_defect": "most", "chemical_potentials_from_elements_at_0_K_eV": {"N": -1.03, "O": -3.33}, "in_equilibrium_with": ["N₂ gas at 1000 K and 1 bar", "solid Ba₄YSbO₈ (structure by analogy)", "solid Ba₃Sb₄O from the Materials Project", "solid BaY₂O₄ from the Materials Project"]}, "unpaired_electrons": {"+1": 2, "0": 1, "-1": 0}, "capture_of_a_carrier": {"charge_before": 0, "captures": "electron", "zero_phonon_line_eV": 3.49, "relaxation_energy_eV": null, "mean_phonon_energy_meV": null, "huang_rhys_factor": null, "classical_barrier_to_nonradiative_capture_eV": null, "emission_peak_if_radiative_eV": null, "emission_width_at_300_K_eV": null}}, "structure": {"cell": {"a": 8.434}, "sites": [["Ba", "8c", 0.25, 0.25, 0.25], ["Y", "4a", 0, 0, 0], ["Sb", "4b", 0.5, 0.5, 0.5], ["O", "24e", 0.2639, 0, 0]], "relaxed_in": "r²SCAN", "starting_structure": "a calculated one from the Materials Project"}, "ground_state": {"method": "r²SCAN", "program": "our DFT code", "energy_above_hull_meV_per_atom": 0, "magnetic_order": "none"}, "notes_on_the_results": {"notes": ["Aligned by the mean electrostatic potential, HSE06's valence-band top lies 0.79 eV below r²SCAN's, and its conduction-band bottom 0.27 eV above r²SCAN's, whose gap is 4.67 eV with the supercell's settings. These values leave out spin–orbit coupling, which hardly changes the ground state's gap. Unless it is said below, a deep level stays put while those edges move, so its depth changes by that edge's shift.", "The formation energies and levels are from single points in our DFT code with r²SCAN, at the same k-point, on the structures that VASP relaxed: the perfect cell's and the defect's at charges of +1, 0 and −1. The elements' energies are our DFT code's too, as the chemical potentials are. The structures, the spins, the orbitals that decide which states count and the relaxation that follows a capture are VASP's. So are r²SCAN's own gap and band edges above, and the energy by which the perfect crystal traps a carrier, which therefore compares only roughly with the energies here.", "At a charge of −1, it has 1 Sb at 1.98 Å and 1 Y at 2.19 Å, where O had 1 Sb at 1.99 Å and 1 Y at 2.23 Å. At a charge of 0, with one unpaired electron and 76% of the atoms' spin on one N, it has 1 Sb at 2.03 Å and 1 Y at 2.30 Å, where O had 1 Sb at 1.99 Å and 1 Y at 2.23 Å. At a charge of +1, with two unpaired electrons and 70% of the atoms' spin on one N, it has 1 Sb at 2.08 Å and 1 Y at 2.38 Å, where O had 1 Sb at 1.99 Å and 1 Y at 2.23 Å.", "At a charge of 0 the defect can capture an electron from the conduction-band bottom, which frees 3.49 eV. The energy that the atoms then give to phonons is too sensitive to the small forces that were left on the initial structure, so it isn't given, and nor is what follows from it. Any error in HSE06's gap passes into these energies. The electron is taken from its band's edge, though by this method it first traps itself in this crystal, by 0.74 eV, which would lower the zero-phonon line by as much.", "N₂ and O₂ are taken as no richer than at 1000 K and 1 bar, and all else is at 0 K. With the Fermi level less than 0.50 eV below the conduction-band bottom its energy is below zero, so it would form until it had pushed the Fermi level back."]}, "run_times": {"this_property": ["Our DFT code, HSE06 single point with band energies (10 atoms, 4×4×4 k-mesh, bands at 1 k-point): 16 s on 16 vCPUs (AMD EPYC).", "Our DFT code, r²SCAN single point with band energies (10 atoms, 5×5×5 k-mesh, bands at 4 k-points): 8 s on 4 vCPUs (Intel Xeon).", "Our DFT code, r²SCAN DFPT Γ-point phonons, permittivity and Born charges with their ground state (10 atoms, 4×4×4 k-mesh, further k-points of its own for the field's response): 40 s on 4 vCPUs (AMD EPYC).", "pydefect, finite-size charge corrections, 9 runs: 2 s each on 4 vCPUs (AMD EPYC), summing to 18 s.", "Our DFT code, r²SCAN single point, 4 runs (60 atoms, 1 k-point): from 6 s to 1.8 min (spin-polarised) on 4 vCPUs (Intel Xeon), summing to 3.4 min.", "Its runs, timed or not, include those on the perfect crystal, and any on an element, but not those behind its hull of competing phases."]}}